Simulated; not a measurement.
{"formula": "Ca2NiCoO6", "space_group": "I4/m", "property": "orbital make-up of the electronic states", "method": {"name": "r²SCAN+U (U = 2.4 eV on Ni and 2.3 eV on Co), with Löwdin's projections of the states", "program": "our DFT code", "known_error": "In our tests on eleven compounds of Cr to Ni, VASP's U, which acts on other orbitals than our DFT code's, gave the d states 1 to 9 points more of the valence edge, in one made the lowest empty state another band's, and moved the d states' centre up by up to 0.4 eV and the anion's p down by up to 0.6 in the five where those were compared, while another choice of orbitals often changes a share by 10 to 60% of itself."}, "notes": ["Our DFT code projects the states on free atoms' orbitals, made orthogonal by Löwdin's method, and our own script averages over energy, so counts and shares are approximate.", "A shell's centre is the mean energy of the middle 80% of its filled states, over all its element's atoms, and its marks are the means around their 10% and 90% points. Its count includes its share of the bonds, so a formally empty shell has one too.", "What a shell has below the lowest energy that is counted, as in the 2s bands of N, O and F, is left out, so its count can be short.", "Energies are from the Fermi level, and states are counted down to −12 eV. A shell may have gaps between its marks, so its centre is a mean and needn't be a level. Weight in a distant band can pull a mark far out, and the centre too.", "The U lowers the filled states of the shell that it acts on and raises the empty ones, so these figures depend on its size.", "Densities of states are of both spins, and are converged to about 5%, except beside narrow peaks and in dips. Those at the Fermi level are averaged over about 0.1 eV, so beside a steep edge they take in its tail.", "The rest of the states lies in shells that aren't named, such as most elements' outer s, or in no orbital, as between the atoms. Most metals' empty p shells aren't projected on, so their neighbours' counts and shares take in part of that weight.", "The empty d shell of Ca is projected on for the shares, and not for the counts.", "The d shell of Ca is wide enough to take in part of the neighbours' states, so its weight at the Fermi level can be too high.", "The remaining notes are on the crystal's structure and ground state.", "r²SCAN+U can choose the wrong magnetic order, or give one to a crystal that really has none."], "caution": "The crystal's structure or ground state is in some doubt; see the notes after the results.", "structure": {"cell": {"a": 5.24, "c": 7.568}, "sites": [["Ca", "4d", 0, 0.5, 0.25], ["Ni", "2a", 0, 0, 0], ["Co", "2b", 0, 0, 0.5], ["O", "4e", 0, 0, 0.2584], ["O", "8h", 0.1883, 0.3072, 0]], "relaxed_in": "r²SCAN+U (U = 2.4 eV on Ni and 2.3 eV on Co)", "starting_structure": "a calculated one from the Alexandria database"}, "values": {"filled_shells": {"Ni 3d": {"electrons_per_atom": 8.0, "centre_eV": -3.76, "lower_mark_eV": -5.5, "upper_mark_eV": -1.1}, "Co 3d": {"electrons_per_atom": 6.7, "centre_eV": -5.1, "lower_mark_eV": -6.9, "upper_mark_eV": -1.6}, "O 2p": {"electrons_per_atom": 5.0, "centre_eV": -2.53, "lower_mark_eV": -5.5, "upper_mark_eV": -0.6}}, "states_at_the_fermi_level_per_eV_per_atom": 0.17, "mean_states_per_eV_per_atom_in_ranges_from_the_fermi_level": {"−1.5 to 0 eV": 0.94, "−0.3 to 0 eV": 0.24, "0 to 0.3 eV": 0.17, "0 to 1.5 eV": 0.29}, "shares_at_the_fermi_level_percent": {"O 2p": 81, "Ni 3d": 8, "Co 3d": 6, "Ca 3d": 2, "the rest": 3}, "states_at_the_fermi_level_per_eV_per_atom_of_its_element": {"Ca 3d": 0.014, "Ni 3d": 0.14, "Co 3d": 0.11, "O 2p": 0.23}}, "ground_state": {"method": "r²SCAN+U", "program": "our DFT code", "energy_above_hull_meV_per_atom": 114, "magnetic_order": "ferromagnetic"}, "notes_on_the_results": {"notes": ["Within 1.5 eV of the Fermi level the density of states, per eV and atom and averaged over about 0.1 eV, is highest (1.47) at −0.65 eV. It stays above half of that from −2.03 to −0.43 eV, which reaches beyond those 1.5 eV. Within 1.5 eV of the Fermi level it is lowest (0.064) at +0.70 eV.", "The remaining notes are on the crystal's structure and ground state.", "The Ni and Co ions lie on a symmetry axis and, by a rough count from the net moment, may have their d level partly filled, and no run started from a Jahn–Teller distortion that alternates from ion to ion. So r²SCAN+U could have missed a gap that needs such a distortion, or an order of the orbitals or charges.", "The electrons with a U may settle in several states, and this is the lowest that a search found in this cell.", "The crystal comes out as a metal with its U, which suits insulators: a U favours moments, and an order of charges or orbitals that would open a gap can be missed."]}, "run_times": {"this_property": ["Our DFT code, r²SCAN+U single point with density of states, 2 runs (10 atoms, 9×9×9 k-mesh, 17×17×17 k-mesh for the density of states, spin-polarised): 52 to 63 s each on 16 vCPUs (AMD EPYC).", "Of these, the runs added for the analysis of the shells (methods run: r²SCAN+U) used 17 vCPU-minutes.", "Of these, the runs added for the analysis of the Fermi level (methods run: r²SCAN+U) used 14 vCPU-minutes.", "A calculation may also rest on runs that weren't added for it."]}}